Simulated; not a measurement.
{"material": "amorphous Mg₀.₇Ti₀.₃O₀.₉₅N₀.₂₄ on GaN", "family": "amorphous insulators on GaN and silicon carbide", "design": {"channel": "GaN", "host": "Mg", "guest": "Ti", "share": 0.3, "nitrogen": 0.2}, "what": "one cell of amorphous Mg₀.₇Ti₀.₃O₀.₉₅N₀.₂₄", "formula": "Mg40Ti17N14O53", "method": "Quenched from the melt with the learned potential PET-MAD, which also gave the vibrations, and relaxed with its cell in r²SCAN (our DFT code). The gap with vibrations is from one snapshot, so its difference from the gap at rest is noisy. A gap is at Γ. It passes over one filled level for every 20 anions, and up to as many empty ones that are spread over fewer than ten atoms. The optical permittivity is from r²SCAN in VASP.", "check_against_measurements": {"summary": "Barriers for holes were compared with 18 photoemission values from three groups, mostly of simple oxides on GaN. A change of insulator within one group's values was 0.63 eV off, against 1.03 eV for predicting no change, but among the metal oxides alone it was hardly better than predicting no change. Barriers for electrons failed the same check (1.6 eV off, no better than no change), and oxynitrides, the interface's own dipole and the other properties are unchecked.", "properties": {"barrier for holes": {"bar": "missed, with an error in a change of 0.63 eV, where 0.5 was allowed and predicting no change gives 1.03", "least_change_taken_as_resolved": "0.65 eV"}}, "failed": {"barrier for electrons": "an error in a change of 1.63 eV, against a bar of 0.50 and 1.60 for predicting no change"}}, "known_limit": "Against 12 measured cases on GaN and SiC, ten of this method's conduction edges were within about 0.8 eV, as often high as low. MgO's was about 3 eV too low, and that of an oxide of Al and Ti 1.5 eV too high. So a change in the barrier for electrons between insulators was no better than predicting none.", "caveats": ["By our own rule, a cell is partly crystallised if its cations' strongest Bragg peak is over half a perfect crystal's. Glassy ones have 0.15 to 0.4 of it, and some lie between.", "The hybrid's gaps of these glasses can miss those of real films by about 2 eV either way. Silica's is 9.9 eV against a measured 8.9 (Afanas'ev and Stesmans, 2000), and MgO's barriers on GaN are 2.3 eV for holes and 0.1 for electrons, against a measured 1.2 and 2.8 (Supardan and colleagues, 2019)."], "quench_ps": 13.8, "partly_crystallised": false, "density_g_cm3": 3.166, "optical_permittivity_zz": 3.878, "gap_ev": {"r2scan": 3.3, "hse06": 4.337, "dielectric_dependent_pbe0": 5.162, "dielectric_dependent_pbe0_with_vibrations": 4.683}, "cations": {"Mg": {"anions_around": 4.75, "median_bond_angstrom": 2.055}, "Ti": {"anions_around": 5.118, "median_bond_angstrom": 1.941}}, "largest_force_left_ev_angstrom": 0.017, "structure_from_learned_potential": {"lattice_angstrom": [[11.427, 0.0, 0.0], [0.0, 11.427, 0.0], [0.0, 0.0, 11.427]], "sites_fractional": [["O", 0.434, 0.6969, 0.1662], ["Ti", 0.4738, 0.3017, 0.7215], ["N", 0.323, 0.0164, 0.264], ["Mg", 0.2695, 0.094, 0.1035], ["Ti", 0.2596, 0.9277, 0.3851], ["Mg", 0.1032, 0.2875, 0.1059], ["Mg", 0.5583, 0.5487, 0.3386], ["O", 0.6006, 0.5802, 0.9916], ["O", 0.2506, 0.7791, 0.3069], ["O", 0.6352, 0.5345, 0.741], ["Mg", 0.0826, 0.7463, 0.0223], ["Mg", 0.5259, 0.9067, 0.7812], ["Ti", 0.5774, 0.6996, 0.0983], ["Mg", 0.8697, 0.8097, 0.8972], ["O", 0.4797, 0.1608, 0.6175], ["O", 0.367, 0.8426, 0.5183], ["Mg", 0.2714, 0.099, 0.8126], ["Ti", 0.0197, 0.5385, 0.267], ["Mg", 0.8686, 0.3474, 0.3096], ["O", 0.9579, 0.2264, 0.6895], ["O", 0.3445, 0.2451, 0.82], ["Mg", 0.5048, 0.5637, 0.6216], ["Mg", 0.7057, 0.2223, 0.0755], ["Ti", 0.0669, 0.1193, 0.3114], ["Mg", 0.8193, 0.9374, 0.1225], ["Mg", 0.1652, 0.918, 0.7689], ["Mg", 0.5621, 0.2465, 0.4853], ["Ti", 0.5732, 0.315, 0.2528], ["O", 0.7697, 0.9471, 0.9561], ["O", 0.2048, 0.0057, 0.9463], ["Ti", 0.2874, 0.758, 0.637], ["O", 0.8644, 0.5327, 0.2895], ["Mg", 0.9611, 0.3934, 0.6253], ["O", 0.0773, 0.181, 0.4649], ["O", 0.4079, 0.4191, 0.642], ["O", 0.284, 0.2644, 0.0619], ["O", 0.7233, 0.7844, 0.4427], ["Mg", 0.9548, 0.0449, 0.73], ["N", 0.5846, 0.0656, 0.88], ["N", 0.4934, 0.1915, 0.3254], ["N", 0.8702, 0.4531, 0.7752], ["O", 0.7652, 0.2482, 0.9181], ["Mg", 0.5428, 0.8086, 0.494], ["Mg", 0.0545, 0.7318, 0.7633], ["Mg", 0.2414, 0.3722, 0.9232], ["Mg", 0.8228, 0.6424, 0.4156], ["O", 0.0622, 0.3503, 0.9517], ["Mg", 0.1186, 0.2179, 0.6293], ["O", 0.4897, 0.637, 0.4654], ["O", 0.5335, 0.35, 0.8654], ["O", 0.673, 0.8335, 0.1186], ["O", 0.131, 0.3756, 0.5853], ["O", 0.9414, 0.103, 0.9143], ["O", 0.0279, 0.3801, 0.2346], ["Ti", 0.5851, 0.9509, 0.0105], ["Mg", 0.3541, 0.8513, 0.1779], ["O", 0.611, 0.3936, 0.4053], ["Mg", 0.8778, 0.891, 0.4468], ["Mg", 0.6995, 0.377, 0.8056], ["Mg", 0.3237, 0.1628, 0.3764], ["O", 0.7649, 0.5637, 0.5538], ["O", 0.9752, 0.6378, 0.6408], ["O", 0.0039, 0.8941, 0.8215], ["O", 0.4876, 0.4471, 0.2143], ["Ti", 0.5987, 0.6653, 0.841], ["O", 0.1938, 0.5012, 0.8107], ["Mg", 0.747, 0.1047, 0.3084], ["O", 0.7763, 0.0641, 0.7237], ["O", 0.2169, 0.2667, 0.3004], ["O", 0.8043, 0.9361, 0.2935], ["N", 0.5264, 0.8069, 0.9398], ["O", 0.4452, 0.678, 0.7423], ["O", 0.2761, 0.532, 0.2733], ["Mg", 0.4014, 0.0016, 0.5993], ["O", 0.2756, 0.0535, 0.4988], ["N", 0.3221, 0.515, 0.0246], ["O", 0.9127, 0.1552, 0.3135], ["Mg", 0.0244, 0.5031, 0.8747], ["Mg", 0.9349, 0.2737, 0.858], ["O", 0.3549, 0.9533, 0.7646], ["O", 0.0912, 0.1158, 0.1314], ["Mg", 0.3342, 0.8711, 0.9301], ["O", 0.9888, 0.6677, 0.9064], ["O", 0.0733, 0.5363, 0.4147], ["N", 0.7416, 0.7216, 0.8029], ["O", 0.8772, 0.3417, 0.4816], ["Ti", 0.2799, 0.6202, 0.1375], ["Mg", 0.8954, 0.1707, 0.5165], ["Mg", 0.0654, 0.8135, 0.2585], ["O", 0.704, 0.1319, 0.4819], ["Mg", 0.3237, 0.6472, 0.4007], ["Mg", 0.118, 0.3582, 0.4139], ["Mg", 0.2415, 0.4766, 0.6508], ["Mg", 0.3059, 0.6179, 0.8689], ["O", 0.7332, 0.2781, 0.2324], ["N", 0.5385, 0.9083, 0.3226], ["N", 0.4386, 0.0035, 0.0718], ["Ti", 0.044, 0.0119, 0.0006], ["Mg", 0.4977, 0.4412, 0.0258], ["O", 0.6487, 0.6646, 0.2471], ["N", 0.5766, 0.9396, 0.6159], ["Mg", 0.101, 0.0022, 0.5397], ["N", 0.9886, 0.8863, 0.0852], ["N", 0.1363, 0.8235, 0.6017], ["Ti", 0.7486, 0.0856, 0.8753], ["Ti", 0.4952, 0.0416, 0.2354], ["O", 0.6654, 0.0639, 0.1458], ["Mg", 0.7279, 0.4016, 0.5325], ["Ti", 0.0761, 0.6833, 0.5241], ["O", 0.9722, 0.7453, 0.4008], ["O", 0.0916, 0.6482, 0.1654], ["Ti", 0.6425, 0.0788, 0.6255], ["Mg", 0.4691, 0.199, 0.9575], ["O", 0.6347, 0.3078, 0.6507], ["O", 0.2548, 0.7732, 0.0513], ["Mg", 0.3192, 0.3772, 0.2007], ["Ti", 0.6756, 0.8303, 0.2948], ["Ti", 0.8048, 0.5898, 0.7095], ["O", 0.5486, 0.281, 0.0861], ["N", 0.0962, 0.9652, 0.3561], ["O", 0.2273, 0.7606, 0.8102], ["O", 0.1411, 0.0717, 0.7051], ["O", 0.9317, 0.0038, 0.5592], ["N", 0.2386, 0.6277, 0.5594]]}, "structure_after_r2scan": {"lattice_angstrom": [[11.378, 0.026, -0.102], [0.026, 11.526, 0.046], [-0.102, 0.046, 11.32]], "sites_fractional": [["O", 0.4382, 0.6939, 0.1673], ["Ti", 0.4741, 0.302, 0.7192], ["N", 0.3195, 0.0179, 0.265], ["Mg", 0.2685, 0.0919, 0.1005], ["Ti", 0.2596, 0.9286, 0.3869], ["Mg", 0.1067, 0.2864, 0.1094], ["Mg", 0.5558, 0.552, 0.3349], ["O", 0.604, 0.5815, 0.9918], ["O", 0.2517, 0.7802, 0.3115], ["O", 0.6365, 0.5368, 0.7397], ["Mg", 0.0844, 0.7468, 0.0237], ["Mg", 0.5279, 0.9077, 0.7852], ["Ti", 0.5792, 0.703, 0.0948], ["Mg", 0.8692, 0.81, 0.9002], ["O", 0.4827, 0.1589, 0.6165], ["O", 0.3663, 0.844, 0.5224], ["Mg", 0.2743, 0.0967, 0.8132], ["Ti", 0.0175, 0.5383, 0.2657], ["Mg", 0.8669, 0.3489, 0.3074], ["O", 0.9605, 0.2266, 0.6897], ["O", 0.3423, 0.2445, 0.8138], ["Mg", 0.5018, 0.562, 0.6209], ["Mg", 0.7033, 0.2222, 0.0748], ["Ti", 0.0635, 0.1155, 0.3084], ["Mg", 0.8206, 0.939, 0.1254], ["Mg", 0.1672, 0.9175, 0.7723], ["Mg", 0.5643, 0.247, 0.4856], ["Ti", 0.5734, 0.3167, 0.2526], ["O", 0.7704, 0.9474, 0.9558], ["O", 0.2057, 0.0036, 0.947], ["Ti", 0.2871, 0.7578, 0.6393], ["O", 0.8624, 0.5322, 0.287], ["Mg", 0.9619, 0.3909, 0.6239], ["O", 0.0792, 0.1797, 0.4608], ["O", 0.406, 0.4185, 0.6372], ["O", 0.2885, 0.2609, 0.0566], ["O", 0.7224, 0.7868, 0.4477], ["Mg", 0.9563, 0.0479, 0.7317], ["N", 0.5827, 0.0686, 0.8816], ["N", 0.4934, 0.1915, 0.3233], ["N", 0.8701, 0.453, 0.7729], ["O", 0.7649, 0.2487, 0.9176], ["Mg", 0.5412, 0.8068, 0.4947], ["Mg", 0.0541, 0.7342, 0.7649], ["Mg", 0.2394, 0.3701, 0.9199], ["Mg", 0.8153, 0.6438, 0.4081], ["O", 0.0624, 0.351, 0.9536], ["Mg", 0.1205, 0.2164, 0.6277], ["O", 0.4882, 0.6371, 0.4643], ["O", 0.5312, 0.3541, 0.8638], ["O", 0.6775, 0.834, 0.12], ["O", 0.131, 0.3731, 0.5813], ["O", 0.9406, 0.1036, 0.9143], ["O", 0.0266, 0.3805, 0.2352], ["Ti", 0.5873, 0.9546, 0.0149], ["Mg", 0.3586, 0.8475, 0.1845], ["O", 0.6092, 0.3951, 0.4044], ["Mg", 0.8747, 0.8895, 0.4523], ["Mg", 0.699, 0.3792, 0.8059], ["Mg", 0.322, 0.1647, 0.3765], ["O", 0.7658, 0.5642, 0.5502], ["O", 0.9743, 0.6402, 0.6423], ["O", 0.0061, 0.8963, 0.8279], ["O", 0.4902, 0.4492, 0.2099], ["Ti", 0.6008, 0.6648, 0.8396], ["O", 0.1918, 0.4999, 0.8081], ["Mg", 0.7446, 0.104, 0.3077], ["O", 0.7765, 0.0659, 0.7241], ["O", 0.2198, 0.2711, 0.2947], ["O", 0.8027, 0.9364, 0.297], ["N", 0.5298, 0.8055, 0.943], ["O", 0.4429, 0.6745, 0.7428], ["O", 0.2809, 0.5307, 0.274], ["Mg", 0.4018, 0.0009, 0.6014], ["O", 0.2758, 0.0538, 0.4995], ["N", 0.3213, 0.5151, 0.0243], ["O", 0.9099, 0.1527, 0.31], ["Mg", 0.0239, 0.5037, 0.8749], ["Mg", 0.935, 0.2742, 0.8588], ["O", 0.3563, 0.9515, 0.7672], ["O", 0.0914, 0.1153, 0.1301], ["Mg", 0.3382, 0.868, 0.9351], ["O", 0.9895, 0.6679, 0.9072], ["O", 0.0739, 0.538, 0.4143], ["N", 0.7435, 0.7214, 0.8024], ["O", 0.8753, 0.34, 0.4801], ["Ti", 0.2823, 0.6191, 0.1375], ["Mg", 0.8939, 0.1702, 0.5146], ["Mg", 0.0655, 0.8123, 0.2601], ["O", 0.7037, 0.1304, 0.4816], ["Mg", 0.3208, 0.6444, 0.4023], ["Mg", 0.1186, 0.3572, 0.4086], ["Mg", 0.2398, 0.4748, 0.6482], ["Mg", 0.3061, 0.6145, 0.8658], ["O", 0.7319, 0.2778, 0.2324], ["N", 0.5339, 0.9068, 0.3208], ["N", 0.438, 0.9996, 0.0731], ["Ti", 0.0438, 0.0083, 0.9979], ["Mg", 0.4999, 0.4445, 0.0249], ["O", 0.6542, 0.6677, 0.2519], ["N", 0.5775, 0.9363, 0.6177], ["Mg", 0.1003, 0.0008, 0.5404], ["N", 0.9898, 0.8864, 0.0867], ["N", 0.134, 0.8231, 0.604], ["Ti", 0.7483, 0.0864, 0.8764], ["Ti", 0.4888, 0.0411, 0.2373], ["O", 0.6672, 0.0633, 0.1428], ["Mg", 0.7282, 0.4041, 0.5318], ["Ti", 0.0737, 0.6844, 0.5246], ["O", 0.9695, 0.7458, 0.4007], ["O", 0.0915, 0.6482, 0.1671], ["Ti", 0.6417, 0.0742, 0.6241], ["Mg", 0.4633, 0.205, 0.9578], ["O", 0.6336, 0.3129, 0.6496], ["O", 0.256, 0.7734, 0.0568], ["Mg", 0.3228, 0.3782, 0.1966], ["Ti", 0.6745, 0.8313, 0.2968], ["Ti", 0.8061, 0.5901, 0.7074], ["O", 0.5475, 0.283, 0.0848], ["N", 0.0957, 0.964, 0.3564], ["O", 0.2285, 0.7596, 0.8138], ["O", 0.1414, 0.0699, 0.7054], ["O", 0.9312, 0.0052, 0.5602], ["N", 0.2383, 0.6289, 0.5615]]}, "run_times": ["r²SCAN and HSE06 on the channel's crystal in our DFT code (4 atoms): 11 s on 16 vCPUs (Intel Xeon).", "melt, quench and vibrations of the glass with PET-MAD, 6 runs (124 atoms): 2,219 to 3,996 s each on 4 vCPUs (AMD EPYC).", "r²SCAN relaxation of the glass in our DFT code, 6 runs (124 atoms): 152 to 755 s each on 16 vCPUs (AMD EPYC, Intel Xeon).", "levels of the glass in our DFT code, once with HSE06 and twice with dielectric-dependent PBE0, 6 runs (124 atoms): 369 to 1,264 s each on 16 vCPUs (AMD EPYC, Intel Xeon).", "melt and quench of the insulator on the channel with PET-MAD, 10 runs (307 atoms): 850 to 2,741 s each on 16 vCPUs (AMD EPYC, Intel Xeon).", "r²SCAN relaxation of the stack in our DFT code, 10 runs (397 atoms): 374 to 1,146 s each on 16 vCPUs (Intel Xeon)."]}